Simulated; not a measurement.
{"material": "amorphous Si₀.₈In₀.₂O₁.₁₆N₀.₅ on 4H-SiC", "family": "amorphous insulators on GaN and silicon carbide", "design": {"channel": "4H-SiC", "host": "Si", "guest": "In", "share": 0.2, "nitrogen": 0.3}, "what": "one periodic stack of amorphous Si₀.₈In₀.₂O₁.₁₆N₀.₅ and 4H-SiC(0001), with two interfaces", "formula": "In9C120H24N25O58Si155", "method": "Quenched from the melt with the learned potential PET-MAD, and partly relaxed in r²SCAN with the channel's inner planes held. The barriers use this stack's line-up, HSE06 edges for the channel, and dielectric-dependent PBE0 edges for the vibrating glass. The channel is two mirrored halves, whose backs are capped with hydrogen and face each other across a gap.", "check_against_measurements": {"summary": "Barriers for holes were compared with 18 photoemission values from three groups, mostly of simple oxides on GaN. A change of insulator within one group's values was 0.63 eV off, against 1.03 eV for predicting no change, but among the metal oxides alone it was hardly better than predicting no change. Barriers for electrons failed the same check (1.6 eV off, no better than no change), and oxynitrides, the interface's own dipole and the other properties are unchecked.", "properties": {"barrier for holes": {"bar": "missed, with an error in a change of 0.63 eV, where 0.5 was allowed and predicting no change gives 1.03", "least_change_taken_as_resolved": "0.65 eV"}}, "failed": {"barrier for electrons": "an error in a change of 1.63 eV, against a bar of 0.50 and 1.60 for predicting no change"}}, "known_limit": "Against 12 measured cases on GaN and SiC, ten of this method's conduction edges were within about 0.8 eV, as often high as low. MgO's was about 3 eV too low, and that of an oxide of Al and Ti 1.5 eV too high. So a change in the barrier for electrons between insulators was no better than predicting none.", "caveats": ["By our own rule, a cell is partly crystallised if its cations' strongest Bragg peak is over half a perfect crystal's. Glassy ones have 0.15 to 0.4 of it, and some lie between.", "The hybrid's gaps of these glasses can miss those of real films by about 2 eV either way. Silica's is 9.9 eV against a measured 8.9 (Afanas'ev and Stesmans, 2000), and MgO's barriers on GaN are 2.3 eV for holes and 0.1 for electrons, against a measured 1.2 and 2.8 (Supardan and colleagues, 2019)."], "against_photoemission": "This very pair wasn't compared. In the check's SiO₂ on 4H-SiC, the insulator's conduction edge over the channel's valence edge is 0.13 eV above one group's measured value, and the barrier for holes is 0.88 eV above one group's measured value. Nitrogen moves the valence edge, and this design may miss by another amount.", "quench_ps": 13.8, "partly_crystallised": false, "strongest_bragg_peak_of_the_cations": 0.152, "barriers_ev": {"electrons": 0.022, "holes": 2.093}, "r2scan_gap_at_one_k_point_ev": 0.962, "largest_force_left_ev_angstrom": 0.047, "structure_from_learned_potential": {"lattice_angstrom": [[9.228, 5.328, 0.0], [-9.228, 5.328, 0.0], [0.0, 0.0, 46.015]], "sites_fractional": [["Si", 0.0081, 0.5003, 0.5972], ["Si", 0.1652, 0.8357, 0.5945], ["Si", 0.9968, 0.0009, 0.5945], ["Si", 0.1604, 0.331, 0.5945], ["Si", 0.3375, 0.6762, 0.5943], ["Si", 0.3293, 0.1702, 0.5946], ["Si", 0.4991, 0.5091, 0.598], ["Si", 0.6722, 0.8409, 0.5954], ["Si", 0.4995, 0.0067, 0.5943], ["Si", 0.6654, 0.3424, 0.5973], ["Si", 0.8367, 0.6712, 0.5977], ["Si", 0.8333, 0.169, 0.5963], ["C", 0.168, 0.6704, 0.5815], ["C", 0.3317, 0.0039, 0.5812], ["C", 0.1636, 0.1668, 0.5808], ["C", 0.332, 0.5038, 0.5831], ["C", 0.5054, 0.8416, 0.5812], ["C", 0.4971, 0.3395, 0.5828], ["C", 0.6687, 0.6699, 0.583], ["C", 0.8345, 0.003, 0.5806], ["C", 0.6659, 0.1743, 0.583], ["C", 0.8383, 0.5047, 0.5841], ["C", 0.9987, 0.835, 0.5822], ["C", 0.9984, 0.3351, 0.581], ["Si", 0.1664, 0.6667, 0.5408], ["Si", 0.3331, 0.0007, 0.5404], ["Si", 0.1657, 0.1665, 0.5403], ["Si", 0.3335, 0.5006, 0.5413], ["Si", 0.5015, 0.8351, 0.5405], ["Si", 0.4995, 0.3349, 0.5414], ["Si", 0.6672, 0.6669, 0.5415], ["Si", 0.8336, 0.0005, 0.5404], ["Si", 0.6666, 0.1684, 0.5414], ["Si", 0.8344, 0.5007, 0.542], ["Si", 0.999, 0.833, 0.5408], ["Si", 0.9994, 0.3336, 0.5407], ["C", 0.1667, 0.5, 0.5273], ["C", 0.3333, 0.8333, 0.5273], ["C", 0.1667, 1.0, 0.5273], ["C", 0.3333, 0.3333, 0.5273], ["C", 0.5, 0.6667, 0.5273], ["C", 0.5, 0.1667, 0.5273], ["C", 0.6667, 0.5, 0.5273], ["C", 0.8333, 0.8333, 0.5273], ["C", 0.6667, 1.0, 0.5273], ["C", 0.8333, 0.3333, 0.5273], ["C", 0.0, 0.6667, 0.5273], ["C", 0.0, 0.1667, 0.5273], ["Si", 0.1667, 0.5, 0.4861], ["Si", 0.3333, 0.8333, 0.4861], ["Si", 0.1667, 1.0, 0.4861], ["Si", 0.3333, 0.3333, 0.4861], ["Si", 0.5, 0.6667, 0.4861], ["Si", 0.5, 0.1667, 0.4861], ["Si", 0.6667, 0.5, 0.4861], ["Si", 0.8333, 0.8333, 0.4861], ["Si", 0.6667, 1.0, 0.4861], ["Si", 0.8333, 0.3333, 0.4861], ["Si", 0.0, 0.6667, 0.4861], ["Si", 0.0, 0.1667, 0.4861], ["C", 0.1667, 0.6667, 0.4724], ["C", 0.3333, 0.0, 0.4724], ["C", 0.1667, 0.1667, 0.4724], ["C", 0.3333, 0.5, 0.4724], ["C", 0.5, 0.8333, 0.4724], ["C", 0.5, 0.3333, 0.4724], ["C", 0.6667, 0.6667, 0.4724], ["C", 0.8333, 0.0, 0.4724], ["C", 0.6667, 0.1667, 0.4724], ["C", 0.8333, 0.5, 0.4724], ["C", 0.0, 0.8333, 0.4724], ["C", 0.0, 0.3333, 0.4724], ["Si", 0.1667, 0.6667, 0.4314], ["Si", 0.3333, 0.0, 0.4314], ["Si", 0.1667, 0.1667, 0.4314], ["Si", 0.3333, 0.5, 0.4314], ["Si", 0.5, 0.8333, 0.4314], ["Si", 0.5, 0.3333, 0.4314], ["Si", 0.6667, 0.6667, 0.4314], ["Si", 0.8333, 0.0, 0.4314], ["Si", 0.6667, 0.1667, 0.4314], ["Si", 0.8333, 0.5, 0.4314], ["Si", 0.0, 0.8333, 0.4314], ["Si", 0.0, 0.3333, 0.4314], ["C", 1.0, 0.5, 0.4178], ["C", 0.1667, 0.8333, 0.4178], ["C", 0.0, 0.0, 0.4178], ["C", 0.1667, 0.3333, 0.4178], ["C", 0.3333, 0.6667, 0.4178], ["C", 0.3333, 0.1667, 0.4178], ["C", 0.5, 0.5, 0.4178], ["C", 0.6667, 0.8333, 0.4178], ["C", 0.5, 1.0, 0.4178], ["C", 0.6667, 0.3333, 0.4178], ["C", 0.8333, 0.6667, 0.4178], ["C", 0.8333, 0.1667, 0.4178], ["Si", 1.0, 0.5, 0.3767], ["Si", 0.1667, 0.8333, 0.3767], ["Si", 0.0, 0.0, 0.3767], ["Si", 0.1667, 0.3333, 0.3767], ["Si", 0.3333, 0.6667, 0.3767], ["Si", 0.3333, 0.1667, 0.3767], ["Si", 0.5, 0.5, 0.3767], ["Si", 0.6667, 0.8333, 0.3767], ["Si", 0.5, 1.0, 0.3767], ["Si", 0.6667, 0.3333, 0.3767], ["Si", 0.8333, 0.6667, 0.3767], ["Si", 0.8333, 0.1667, 0.3767], ["C", 0.1667, 0.6667, 0.363], ["C", 0.3333, 0.0, 0.363], ["C", 0.1667, 0.1667, 0.363], ["C", 0.3333, 0.5, 0.363], ["C", 0.5, 0.8333, 0.363], ["C", 0.5, 0.3333, 0.363], ["C", 0.6667, 0.6667, 0.363], ["C", 0.8333, 0.0, 0.363], ["C", 0.6667, 0.1667, 0.363], ["C", 0.8333, 0.5, 0.363], ["C", 0.0, 0.8333, 0.363], ["C", 0.0, 0.3333, 0.363], ["H", 0.1667, 0.6667, 0.3397], ["H", 0.3333, 0.0, 0.3397], ["H", 0.1667, 0.1667, 0.3397], ["H", 0.3333, 0.5, 0.3397], ["H", 0.5, 0.8333, 0.3397], ["H", 0.5, 0.3333, 0.3397], ["H", 0.6667, 0.6667, 0.3397], ["H", 0.8333, 0.0, 0.3397], ["H", 0.6667, 0.1667, 0.3397], ["H", 0.8333, 0.5, 0.3397], ["H", 0.0, 0.8333, 0.3397], ["H", 0.0, 0.3333, 0.3397], ["Si", 0.0125, 0.4977, 0.9988], ["Si", 0.1666, 0.8389, 0.0009], ["Si", 0.0013, 0.0036, 0.9994], ["Si", 0.1676, 0.331, 0.0011], ["Si", 0.3386, 0.6707, 0.0012], ["Si", 0.3374, 0.1686, 0.0002], ["Si", 0.5002, 0.503, 0.0006], ["Si", 0.6728, 0.836, 0.9982], ["Si", 0.5001, 0.0076, 0.9959], ["Si", 0.6653, 0.3338, 0.0016], ["Si", 0.8345, 0.6628, 0.001], ["Si", 0.8313, 0.1717, 0.9985], ["C", 0.1708, 0.6703, 0.0126], ["C", 0.3339, 0.0018, 0.0137], ["C", 0.1694, 0.1664, 0.014], ["C", 0.3337, 0.5025, 0.0143], ["C", 0.5048, 0.8384, 0.0114], ["C", 0.5, 0.3371, 0.0147], ["C", 0.6689, 0.6672, 0.0135], ["C", 0.8336, 0.0029, 0.0126], ["C", 0.6636, 0.1672, 0.0138], ["C", 0.841, 0.4991, 0.0128], ["C", 0.9972, 0.8328, 0.0138], ["C", 0.0034, 0.3326, 0.0142], ["Si", 0.1674, 0.667, 0.0545], ["Si", 0.3341, 0.0008, 0.0544], ["Si", 0.1669, 0.1662, 0.0547], ["Si", 0.3333, 0.5005, 0.0551], ["Si", 0.5015, 0.8353, 0.0537], ["Si", 0.4995, 0.3338, 0.0551], ["Si", 0.6671, 0.6669, 0.0547], ["Si", 0.833, 0.0005, 0.0539], ["Si", 0.6656, 0.1661, 0.0543], ["Si", 0.8353, 0.4995, 0.0545], ["Si", 0.9992, 0.8335, 0.0548], ["Si", 0.0002, 0.3328, 0.0547], ["C", 0.1667, 0.5, 0.0683], ["C", 0.3333, 0.8333, 0.0683], ["C", 0.1667, 1.0, 0.0683], ["C", 0.3333, 0.3333, 0.0683], ["C", 0.5, 0.6667, 0.0683], ["C", 0.5, 0.1667, 0.0683], ["C", 0.6667, 0.5, 0.0683], ["C", 0.8333, 0.8333, 0.0683], ["C", 0.6667, 1.0, 0.0683], ["C", 0.8333, 0.3333, 0.0683], ["C", 0.0, 0.6667, 0.0683], ["C", 0.0, 0.1667, 0.0683], ["Si", 0.1667, 0.5, 0.1094], ["Si", 0.3333, 0.8333, 0.1094], ["Si", 0.1667, 1.0, 0.1094], ["Si", 0.3333, 0.3333, 0.1094], ["Si", 0.5, 0.6667, 0.1094], ["Si", 0.5, 0.1667, 0.1094], ["Si", 0.6667, 0.5, 0.1094], ["Si", 0.8333, 0.8333, 0.1094], ["Si", 0.6667, 1.0, 0.1094], ["Si", 0.8333, 0.3333, 0.1094], ["Si", 0.0, 0.6667, 0.1094], ["Si", 0.0, 0.1667, 0.1094], ["C", 0.1667, 0.6667, 0.1231], ["C", 0.3333, 0.0, 0.1231], ["C", 0.1667, 0.1667, 0.1231], ["C", 0.3333, 0.5, 0.1231], ["C", 0.5, 0.8333, 0.1231], ["C", 0.5, 0.3333, 0.1231], ["C", 0.6667, 0.6667, 0.1231], ["C", 0.8333, 0.0, 0.1231], ["C", 0.6667, 0.1667, 0.1231], ["C", 0.8333, 0.5, 0.1231], ["C", 0.0, 0.8333, 0.1231], ["C", 0.0, 0.3333, 0.1231], ["Si", 0.1667, 0.6667, 0.1642], ["Si", 0.3333, 0.0, 0.1642], ["Si", 0.1667, 0.1667, 0.1642], ["Si", 0.3333, 0.5, 0.1642], ["Si", 0.5, 0.8333, 0.1642], ["Si", 0.5, 0.3333, 0.1642], ["Si", 0.6667, 0.6667, 0.1642], ["Si", 0.8333, 0.0, 0.1642], ["Si", 0.6667, 0.1667, 0.1642], ["Si", 0.8333, 0.5, 0.1642], ["Si", 0.0, 0.8333, 0.1642], ["Si", 0.0, 0.3333, 0.1642], ["C", 1.0, 0.5, 0.1777], ["C", 0.1667, 0.8333, 0.1777], ["C", 0.0, 0.0, 0.1777], ["C", 0.1667, 0.3333, 0.1777], ["C", 0.3333, 0.6667, 0.1777], ["C", 0.3333, 0.1667, 0.1777], ["C", 0.5, 0.5, 0.1777], ["C", 0.6667, 0.8333, 0.1777], ["C", 0.5, 1.0, 0.1777], ["C", 0.6667, 0.3333, 0.1777], ["C", 0.8333, 0.6667, 0.1777], ["C", 0.8333, 0.1667, 0.1777], ["Si", 1.0, 0.5, 0.2189], ["Si", 0.1667, 0.8333, 0.2189], ["Si", 0.0, 0.0, 0.2189], ["Si", 0.1667, 0.3333, 0.2189], ["Si", 0.3333, 0.6667, 0.2189], ["Si", 0.3333, 0.1667, 0.2189], ["Si", 0.5, 0.5, 0.2189], ["Si", 0.6667, 0.8333, 0.2189], ["Si", 0.5, 1.0, 0.2189], ["Si", 0.6667, 0.3333, 0.2189], ["Si", 0.8333, 0.6667, 0.2189], ["Si", 0.8333, 0.1667, 0.2189], ["C", 0.1667, 0.6667, 0.2326], ["C", 0.3333, 0.0, 0.2326], ["C", 0.1667, 0.1667, 0.2326], ["C", 0.3333, 0.5, 0.2326], ["C", 0.5, 0.8333, 0.2326], ["C", 0.5, 0.3333, 0.2326], ["C", 0.6667, 0.6667, 0.2326], ["C", 0.8333, 0.0, 0.2326], ["C", 0.6667, 0.1667, 0.2326], ["C", 0.8333, 0.5, 0.2326], ["C", 0.0, 0.8333, 0.2326], ["C", 0.0, 0.3333, 0.2326], ["H", 0.1667, 0.6667, 0.2558], ["H", 0.3333, 0.0, 0.2558], ["H", 0.1667, 0.1667, 0.2558], ["H", 0.3333, 0.5, 0.2558], ["H", 0.5, 0.8333, 0.2558], ["H", 0.5, 0.3333, 0.2558], ["H", 0.6667, 0.6667, 0.2558], ["H", 0.8333, 0.0, 0.2558], ["H", 0.6667, 0.1667, 0.2558], ["H", 0.8333, 0.5, 0.2558], ["H", 0.0, 0.8333, 0.2558], ["H", 0.0, 0.3333, 0.2558], ["O", 0.6901, 0.1855, 0.6871], ["O", 0.2614, 0.5045, 0.6685], ["O", 0.6511, 0.3578, 0.9668], ["O", 0.7066, 0.4496, 0.781], ["N", 0.1036, 0.2363, 0.8761], ["O", 0.2904, 0.9978, 0.918], ["Si", 0.2276, 0.3708, 0.8967], ["O", 0.7419, 0.3968, 0.8784], ["O", 0.5026, 0.6965, 0.9133], ["Si", 0.676, 0.709, 0.811], ["In", 0.2988, 0.733, 0.8231], ["O", 0.9429, 0.8606, 0.7537], ["In", 0.2393, 0.3485, 0.7817], ["O", 0.1671, 0.9924, 0.79], ["O", 0.109, 0.7807, 0.8326], ["N", 0.1638, 0.8336, 0.6325], ["Si", 0.4243, 0.1068, 0.9408], ["O", 0.8428, 0.4349, 0.9292], ["O", 0.2972, 0.7308, 0.7229], ["O", 0.0068, 0.0045, 0.9646], ["Si", 0.5428, 0.0941, 0.8063], ["N", 0.484, 0.0201, 0.9603], ["O", 0.9944, 0.6001, 0.7832], ["In", 0.8358, 0.1203, 0.774], ["N", 0.8772, 0.5271, 0.7177], ["O", 0.4999, 0.7205, 0.6817], ["N", 0.223, 0.5149, 0.9107], ["O", 0.0492, 0.1404, 0.7705], ["N", 0.3535, 0.1924, 0.9624], ["Si", 0.0842, 0.0103, 0.7614], ["N", 0.0499, 0.4897, 0.9616], ["Si", 0.5455, 0.5804, 0.7537], ["O", 0.2057, 0.7288, 0.9226], ["O", 0.3017, 0.165, 0.6304], ["O", 0.9812, 0.0651, 0.8318], ["Si", 0.1449, 0.1673, 0.8458], ["O", 0.4299, 0.6121, 0.7381], ["Si", 0.67, 0.5251, 0.6485], ["N", 0.9979, 0.8012, 0.915], ["N", 0.8438, 0.6795, 0.637], ["O", 0.6957, 0.8592, 0.631], ["Si", 0.6016, 0.3748, 0.8946], ["O", 0.8409, 0.822, 0.8668], ["Si", 0.2102, 0.9482, 0.8203], ["Si", 0.4177, 0.616, 0.6541], ["N", 0.1435, 0.303, 0.6313], ["O", 0.6748, 0.6, 0.7318], ["N", 0.4478, 0.4079, 0.7669], ["In", 0.4264, 0.0998, 0.8641], ["O", 0.1642, 0.1666, 0.68], ["Si", 0.8204, 0.0109, 0.6466], ["N", 0.6523, 0.368, 0.6336], ["Si", 0.2016, 0.0522, 0.697], ["O", 0.9104, 0.3223, 0.7894], ["Si", 0.3346, 0.3338, 0.9519], ["Si", 0.0501, 0.4805, 0.7879], ["O", 0.3565, 0.7399, 0.7801], ["Si", 0.3696, 0.6419, 0.8901], ["Si", 0.8323, 0.9475, 0.8501], ["Si", 0.1925, 0.5923, 0.9404], ["O", 0.9042, 0.3066, 0.8558], ["O", 0.3725, 0.7487, 0.8663], ["In", 0.858, 0.8493, 0.9381], ["N", 0.6652, 0.8094, 0.9605], ["In", 0.029, 0.8213, 0.871], ["O", 0.1881, 0.0623, 0.7325], ["Si", 0.907, 0.3337, 0.9426], ["O", 0.6463, 0.4832, 0.6828], ["Si", 0.7464, 0.4902, 0.9451], ["Si", 0.5096, 0.6697, 0.9483], ["Si", 0.0995, 0.4066, 0.6541], ["Si", 0.1568, 0.8466, 0.9311], ["Si", 0.4228, 0.4321, 0.8453], ["N", 0.8271, 0.1945, 0.9634], ["O", 0.3154, 0.3184, 0.9168], ["N", 0.3578, 0.7073, 0.6309], ["Si", 0.5535, 0.3303, 0.7662], ["O", 0.8233, 0.6431, 0.9639], ["O", 0.8372, 0.1652, 0.73], ["N", 0.279, 0.3078, 0.8262], ["N", 0.204, 0.0435, 0.8517], ["Si", 0.7269, 0.0757, 0.7027], ["O", 0.8006, 0.0029, 0.6817], ["In", 0.9649, 0.7457, 0.7207], ["N", 0.517, 0.5428, 0.6363], ["O", 0.6189, 0.7041, 0.7787], ["O", 0.9449, 0.278, 0.9122], ["N", 0.999, 0.9943, 0.6348], ["O", 0.5943, 0.3218, 0.732], ["O", 0.3487, 0.6641, 0.9621], ["O", 0.8212, 0.6962, 0.8091], ["O", 0.1906, 0.3288, 0.9655], ["O", 0.8091, 0.0461, 0.8745], ["O", 0.4663, 0.9975, 0.6304], ["O", 0.5467, 0.5733, 0.8295], ["Si", 0.0122, 0.8326, 0.6497], ["O", 0.9985, 0.3371, 0.6813], ["Si", 0.4372, 0.8078, 0.7008], ["O", 0.8473, 0.4852, 0.8296], ["Si", 0.3252, 0.8411, 0.6438], ["N", 0.6162, 0.1961, 0.8374], ["O", 0.3581, 0.4935, 0.8721], ["O", 0.495, 0.178, 0.7824], ["O", 0.6367, 0.0339, 0.7909], ["N", 0.4781, 0.5042, 0.9621], ["Si", 0.3079, 0.6462, 0.7514], ["In", 0.9752, 0.3997, 0.721], ["In", 0.5388, 0.1924, 0.6625], ["O", 0.6491, 0.5024, 0.9184], ["O", 0.579, 0.9379, 0.7162], ["O", 0.3594, 0.8615, 0.6775], ["N", 0.0624, 0.8804, 0.6852], ["O", 0.5186, 0.2134, 0.91], ["N", 0.3779, 0.9639, 0.8216], ["N", 0.1472, 0.4788, 0.7569], ["Si", 0.8436, 0.5611, 0.7999], ["O", 0.4891, 0.3583, 0.8678], ["N", 0.8334, 0.1561, 0.6319], ["Si", 0.1591, 0.1652, 0.6452], ["O", 0.1516, 0.8405, 0.9659], ["Si", 0.7744, 0.3388, 0.8484], ["Si", 0.7003, 0.4746, 0.7157], ["Si", 0.9321, 0.2158, 0.8801], ["O", 0.3641, 0.1027, 0.6887], ["O", 0.1571, 0.5153, 0.8155], ["O", 0.7094, 0.8631, 0.8251], ["O", 0.0439, 0.4925, 0.6319]]}, "structure_after_r2scan": {"lattice_angstrom": [[9.228, 5.328, 0.0], [-9.228, 5.328, 0.0], [0.0, 0.0, 46.015]], "sites_fractional": [["Si", 0.0069, 0.4964, 0.597], ["Si", 0.1642, 0.832, 0.5945], ["Si", 0.9961, 0.9977, 0.5944], ["Si", 0.16, 0.3278, 0.5946], ["Si", 0.3364, 0.6721, 0.5944], ["Si", 0.3285, 0.1669, 0.5945], ["Si", 0.4983, 0.5052, 0.5979], ["Si", 0.671, 0.8373, 0.5952], ["Si", 0.498, 0.0025, 0.5943], ["Si", 0.6646, 0.3385, 0.5972], ["Si", 0.835, 0.6672, 0.5976], ["Si", 0.8318, 0.1651, 0.5964], ["C", 0.1669, 0.6671, 0.5816], ["C", 0.3308, 0.0009, 0.5813], ["C", 0.1631, 0.164, 0.5808], ["C", 0.3311, 0.5003, 0.5831], ["C", 0.5041, 0.838, 0.5813], ["C", 0.4965, 0.3361, 0.5828], ["C", 0.6675, 0.6667, 0.5829], ["C", 0.8338, 0.0002, 0.5806], ["C", 0.6647, 0.1705, 0.5832], ["C", 0.8376, 0.5015, 0.5841], ["C", 0.9978, 0.832, 0.5823], ["C", 0.9975, 0.3315, 0.5811], ["Si", 0.1663, 0.6661, 0.5408], ["Si", 0.3329, 0.0003, 0.5405], ["Si", 0.1655, 0.1659, 0.5402], ["Si", 0.3332, 0.4999, 0.5413], ["Si", 0.5014, 0.8346, 0.5406], ["Si", 0.4992, 0.3341, 0.5414], ["Si", 0.667, 0.6663, 0.5414], ["Si", 0.8337, 0.0001, 0.5404], ["Si", 0.6664, 0.1677, 0.5415], ["Si", 0.8344, 0.5001, 0.5419], ["Si", 0.9989, 0.8325, 0.5408], ["Si", 0.9992, 0.3329, 0.5408], ["C", 0.1667, 0.5, 0.5273], ["C", 0.3333, 0.8333, 0.5273], ["C", 0.1667, 1.0, 0.5273], ["C", 0.3333, 0.3333, 0.5273], ["C", 0.5, 0.6667, 0.5273], ["C", 0.5, 0.1667, 0.5273], ["C", 0.6667, 0.5, 0.5273], ["C", 0.8333, 0.8333, 0.5273], ["C", 0.6667, 1.0, 0.5273], ["C", 0.8333, 0.3333, 0.5273], ["C", 0.0, 0.6667, 0.5273], ["C", 0.0, 0.1667, 0.5273], ["Si", 0.1667, 0.5, 0.4861], ["Si", 0.3333, 0.8333, 0.4861], ["Si", 0.1667, 1.0, 0.4861], ["Si", 0.3333, 0.3333, 0.4861], ["Si", 0.5, 0.6667, 0.4861], ["Si", 0.5, 0.1667, 0.4861], ["Si", 0.6667, 0.5, 0.4861], ["Si", 0.8333, 0.8333, 0.4861], ["Si", 0.6667, 1.0, 0.4861], ["Si", 0.8333, 0.3333, 0.4861], ["Si", 0.0, 0.6667, 0.4861], ["Si", 0.0, 0.1667, 0.4861], ["C", 0.1667, 0.6667, 0.4724], ["C", 0.3333, 0.0, 0.4724], ["C", 0.1667, 0.1667, 0.4724], ["C", 0.3333, 0.5, 0.4724], ["C", 0.5, 0.8333, 0.4724], ["C", 0.5, 0.3333, 0.4724], ["C", 0.6667, 0.6667, 0.4724], ["C", 0.8333, 0.0, 0.4724], ["C", 0.6667, 0.1667, 0.4724], ["C", 0.8333, 0.5, 0.4724], ["C", 0.0, 0.8333, 0.4724], ["C", 0.0, 0.3333, 0.4724], ["Si", 0.1667, 0.6667, 0.4314], ["Si", 0.3333, 0.0, 0.4314], ["Si", 0.1667, 0.1667, 0.4314], ["Si", 0.3333, 0.5, 0.4314], ["Si", 0.5, 0.8333, 0.4314], ["Si", 0.5, 0.3333, 0.4314], ["Si", 0.6667, 0.6667, 0.4314], ["Si", 0.8333, 0.0, 0.4314], ["Si", 0.6667, 0.1667, 0.4314], ["Si", 0.8333, 0.5, 0.4314], ["Si", 0.0, 0.8333, 0.4314], ["Si", 0.0, 0.3333, 0.4314], ["C", 1.0, 0.5, 0.4178], ["C", 0.1667, 0.8333, 0.4178], ["C", 0.0, 0.0, 0.4178], ["C", 0.1667, 0.3333, 0.4178], ["C", 0.3333, 0.6667, 0.4178], ["C", 0.3333, 0.1667, 0.4178], ["C", 0.5, 0.5, 0.4178], ["C", 0.6667, 0.8333, 0.4178], ["C", 0.5, 1.0, 0.4178], ["C", 0.6667, 0.3333, 0.4178], ["C", 0.8333, 0.6667, 0.4178], ["C", 0.8333, 0.1667, 0.4178], ["Si", 1.0, 0.5, 0.3767], ["Si", 0.1667, 0.8333, 0.3767], ["Si", 0.0, 0.0, 0.3767], ["Si", 0.1667, 0.3333, 0.3767], ["Si", 0.3333, 0.6667, 0.3767], ["Si", 0.3333, 0.1667, 0.3767], ["Si", 0.5, 0.5, 0.3767], ["Si", 0.6667, 0.8333, 0.3767], ["Si", 0.5, 1.0, 0.3767], ["Si", 0.6667, 0.3333, 0.3767], ["Si", 0.8333, 0.6667, 0.3767], ["Si", 0.8333, 0.1667, 0.3767], ["C", 0.1667, 0.6667, 0.363], ["C", 0.3333, 0.0, 0.363], ["C", 0.1667, 0.1667, 0.363], ["C", 0.3333, 0.5, 0.363], ["C", 0.5, 0.8333, 0.363], ["C", 0.5, 0.3333, 0.363], ["C", 0.6667, 0.6667, 0.363], ["C", 0.8333, 0.0, 0.363], ["C", 0.6667, 0.1667, 0.363], ["C", 0.8333, 0.5, 0.363], ["C", 0.0, 0.8333, 0.363], ["C", 0.0, 0.3333, 0.363], ["H", 0.1667, 0.6667, 0.3397], ["H", 0.3333, 0.0, 0.3397], ["H", 0.1667, 0.1667, 0.3397], ["H", 0.3333, 0.5, 0.3397], ["H", 0.5, 0.8333, 0.3397], ["H", 0.5, 0.3333, 0.3397], ["H", 0.6667, 0.6667, 0.3397], ["H", 0.8333, 0.0, 0.3397], ["H", 0.6667, 0.1667, 0.3397], ["H", 0.8333, 0.5, 0.3397], ["H", 0.0, 0.8333, 0.3397], ["H", 0.0, 0.3333, 0.3397], ["Si", 0.011, 0.495, 0.9989], ["Si", 0.1656, 0.836, 0.0009], ["Si", 0.0001, 0.0012, 0.9994], ["Si", 0.1669, 0.3289, 0.0012], ["Si", 0.337, 0.6682, 0.0014], ["Si", 0.3361, 0.1657, 0.0004], ["Si", 0.4994, 0.5006, 0.0008], ["Si", 0.6714, 0.834, 0.9984], ["Si", 0.4995, 0.0054, 0.9962], ["Si", 0.6648, 0.3322, 0.0018], ["Si", 0.8336, 0.6604, 0.0011], ["Si", 0.8308, 0.1699, 0.9987], ["C", 0.1698, 0.6683, 0.0126], ["C", 0.3329, 0.9991, 0.0137], ["C", 0.1683, 0.1642, 0.014], ["C", 0.3329, 0.5007, 0.0143], ["C", 0.5035, 0.836, 0.0114], ["C", 0.4993, 0.3347, 0.0147], ["C", 0.6685, 0.6654, 0.0134], ["C", 0.833, 0.0011, 0.0126], ["C", 0.6635, 0.1657, 0.0139], ["C", 0.84, 0.4973, 0.0129], ["C", 0.9969, 0.8309, 0.0136], ["C", 0.0028, 0.3305, 0.0143], ["Si", 0.1672, 0.6666, 0.0546], ["Si", 0.3337, 0.0004, 0.0545], ["Si", 0.1665, 0.1657, 0.0548], ["Si", 0.333, 0.5, 0.0551], ["Si", 0.5012, 0.8348, 0.0538], ["Si", 0.4993, 0.3334, 0.0552], ["Si", 0.6669, 0.6664, 0.0547], ["Si", 0.8328, 0.0001, 0.0539], ["Si", 0.6654, 0.1658, 0.0543], ["Si", 0.8352, 0.4991, 0.0545], ["Si", 0.999, 0.8331, 0.0547], ["Si", 0.0001, 0.3325, 0.0547], ["C", 0.1667, 0.5, 0.0683], ["C", 0.3333, 0.8333, 0.0683], ["C", 0.1667, 1.0, 0.0683], ["C", 0.3333, 0.3333, 0.0683], ["C", 0.5, 0.6667, 0.0683], ["C", 0.5, 0.1667, 0.0683], ["C", 0.6667, 0.5, 0.0683], ["C", 0.8333, 0.8333, 0.0683], ["C", 0.6667, 1.0, 0.0683], ["C", 0.8333, 0.3333, 0.0683], ["C", 0.0, 0.6667, 0.0683], ["C", 0.0, 0.1667, 0.0683], ["Si", 0.1667, 0.5, 0.1094], ["Si", 0.3333, 0.8333, 0.1094], ["Si", 0.1667, 1.0, 0.1094], ["Si", 0.3333, 0.3333, 0.1094], ["Si", 0.5, 0.6667, 0.1094], ["Si", 0.5, 0.1667, 0.1094], ["Si", 0.6667, 0.5, 0.1094], ["Si", 0.8333, 0.8333, 0.1094], ["Si", 0.6667, 1.0, 0.1094], ["Si", 0.8333, 0.3333, 0.1094], ["Si", 0.0, 0.6667, 0.1094], ["Si", 0.0, 0.1667, 0.1094], ["C", 0.1667, 0.6667, 0.1231], ["C", 0.3333, 0.0, 0.1231], ["C", 0.1667, 0.1667, 0.1231], ["C", 0.3333, 0.5, 0.1231], ["C", 0.5, 0.8333, 0.1231], ["C", 0.5, 0.3333, 0.1231], ["C", 0.6667, 0.6667, 0.1231], ["C", 0.8333, 0.0, 0.1231], ["C", 0.6667, 0.1667, 0.1231], ["C", 0.8333, 0.5, 0.1231], ["C", 0.0, 0.8333, 0.1231], ["C", 0.0, 0.3333, 0.1231], ["Si", 0.1667, 0.6667, 0.1642], ["Si", 0.3333, 0.0, 0.1642], ["Si", 0.1667, 0.1667, 0.1642], ["Si", 0.3333, 0.5, 0.1642], ["Si", 0.5, 0.8333, 0.1642], ["Si", 0.5, 0.3333, 0.1642], ["Si", 0.6667, 0.6667, 0.1642], ["Si", 0.8333, 0.0, 0.1642], ["Si", 0.6667, 0.1667, 0.1642], ["Si", 0.8333, 0.5, 0.1642], ["Si", 0.0, 0.8333, 0.1642], ["Si", 0.0, 0.3333, 0.1642], ["C", 1.0, 0.5, 0.1777], ["C", 0.1667, 0.8333, 0.1777], ["C", 0.0, 0.0, 0.1777], ["C", 0.1667, 0.3333, 0.1777], ["C", 0.3333, 0.6667, 0.1777], ["C", 0.3333, 0.1667, 0.1777], ["C", 0.5, 0.5, 0.1777], ["C", 0.6667, 0.8333, 0.1777], ["C", 0.5, 1.0, 0.1777], ["C", 0.6667, 0.3333, 0.1777], ["C", 0.8333, 0.6667, 0.1777], ["C", 0.8333, 0.1667, 0.1777], ["Si", 1.0, 0.5, 0.2189], ["Si", 0.1667, 0.8333, 0.2189], ["Si", 0.0, 0.0, 0.2189], ["Si", 0.1667, 0.3333, 0.2189], ["Si", 0.3333, 0.6667, 0.2189], ["Si", 0.3333, 0.1667, 0.2189], ["Si", 0.5, 0.5, 0.2189], ["Si", 0.6667, 0.8333, 0.2189], ["Si", 0.5, 1.0, 0.2189], ["Si", 0.6667, 0.3333, 0.2189], ["Si", 0.8333, 0.6667, 0.2189], ["Si", 0.8333, 0.1667, 0.2189], ["C", 0.1667, 0.6667, 0.2326], ["C", 0.3333, 0.0, 0.2326], ["C", 0.1667, 0.1667, 0.2326], ["C", 0.3333, 0.5, 0.2326], ["C", 0.5, 0.8333, 0.2326], ["C", 0.5, 0.3333, 0.2326], ["C", 0.6667, 0.6667, 0.2326], ["C", 0.8333, 0.0, 0.2326], ["C", 0.6667, 0.1667, 0.2326], ["C", 0.8333, 0.5, 0.2326], ["C", 0.0, 0.8333, 0.2326], ["C", 0.0, 0.3333, 0.2326], ["H", 0.1667, 0.6667, 0.2558], ["H", 0.3333, 0.0, 0.2558], ["H", 0.1667, 0.1667, 0.2558], ["H", 0.3333, 0.5, 0.2558], ["H", 0.5, 0.8333, 0.2558], ["H", 0.5, 0.3333, 0.2558], ["H", 0.6667, 0.6667, 0.2558], ["H", 0.8333, 0.0, 0.2558], ["H", 0.6667, 0.1667, 0.2558], ["H", 0.8333, 0.5, 0.2558], ["H", 0.0, 0.8333, 0.2558], ["H", 0.0, 0.3333, 0.2558], ["O", 0.6833, 0.1733, 0.6874], ["O", 0.2573, 0.498, 0.6687], ["O", 0.6516, 0.356, 0.9668], ["O", 0.7009, 0.434, 0.7818], ["N", 0.1008, 0.2258, 0.8764], ["O", 0.29, 0.992, 0.9179], ["Si", 0.2229, 0.3632, 0.8968], ["O", 0.7386, 0.3856, 0.8785], ["O", 0.5011, 0.6874, 0.913], ["Si", 0.6737, 0.6976, 0.8109], ["In", 0.2929, 0.72, 0.8232], ["O", 0.9455, 0.8443, 0.7541], ["In", 0.2337, 0.3337, 0.7816], ["O", 0.1676, 0.9853, 0.7904], ["O", 0.1042, 0.7699, 0.8327], ["N", 0.1621, 0.8281, 0.6327], ["Si", 0.4228, 0.1018, 0.9411], ["O", 0.8436, 0.4309, 0.9292], ["O", 0.293, 0.7184, 0.7233], ["O", 0.0038, 0.0006, 0.9645], ["Si", 0.5387, 0.081, 0.8068], ["N", 0.4839, 0.0165, 0.9604], ["O", 0.9893, 0.5846, 0.7831], ["In", 0.8307, 0.1041, 0.7739], ["N", 0.875, 0.5142, 0.7182], ["O", 0.4959, 0.7107, 0.682], ["N", 0.2214, 0.5097, 0.9105], ["O", 0.0437, 0.1244, 0.7704], ["N", 0.3521, 0.1883, 0.9624], ["Si", 0.0833, 0.9971, 0.7615], ["N", 0.0498, 0.4847, 0.9616], ["Si", 0.5411, 0.5662, 0.7538], ["O", 0.2022, 0.7231, 0.9222], ["O", 0.3001, 0.1599, 0.6305], ["O", 0.9801, 0.0551, 0.8321], ["Si", 0.1437, 0.157, 0.8461], ["O", 0.4258, 0.598, 0.7381], ["Si", 0.6684, 0.5187, 0.6487], ["N", 0.997, 0.8001, 0.9152], ["N", 0.8416, 0.6738, 0.6371], ["O", 0.6946, 0.8533, 0.6308], ["Si", 0.5999, 0.3676, 0.8947], ["O", 0.8378, 0.8094, 0.8663], ["Si", 0.2082, 0.9377, 0.8207], ["Si", 0.4139, 0.608, 0.6541], ["N", 0.1418, 0.2971, 0.6315], ["O", 0.6715, 0.5863, 0.7324], ["N", 0.4431, 0.3936, 0.767], ["In", 0.422, 0.0865, 0.8652], ["O", 0.1629, 0.1589, 0.6801], ["Si", 0.8187, 0.0044, 0.6464], ["N", 0.6519, 0.3627, 0.6337], ["Si", 0.1997, 0.044, 0.6969], ["O", 0.907, 0.3065, 0.7895], ["Si", 0.3342, 0.3305, 0.9519], ["Si", 0.0454, 0.4656, 0.788], ["O", 0.3512, 0.7229, 0.7804], ["Si", 0.3686, 0.6336, 0.8898], ["Si", 0.8311, 0.9367, 0.8499], ["Si", 0.1906, 0.5878, 0.9402], ["O", 0.8989, 0.2926, 0.8559], ["O", 0.3731, 0.7414, 0.8661], ["In", 0.8548, 0.8439, 0.9386], ["N", 0.6616, 0.8064, 0.9606], ["In", 0.0256, 0.8096, 0.8714], ["O", 0.1872, 0.0518, 0.7327], ["Si", 0.9072, 0.329, 0.9427], ["O", 0.6459, 0.4741, 0.683], ["Si", 0.747, 0.4863, 0.945], ["Si", 0.5076, 0.6654, 0.9483], ["Si", 0.0958, 0.3995, 0.6539], ["Si", 0.1547, 0.8417, 0.9312], ["Si", 0.4203, 0.4224, 0.8452], ["N", 0.8263, 0.1909, 0.9636], ["O", 0.3152, 0.3159, 0.9168], ["N", 0.3555, 0.701, 0.6312], ["Si", 0.5493, 0.3159, 0.7664], ["O", 0.8222, 0.6392, 0.9638], ["O", 0.8321, 0.1514, 0.73], ["N", 0.2767, 0.2974, 0.8263], ["N", 0.2025, 0.0334, 0.8522], ["Si", 0.7212, 0.0632, 0.7026], ["O", 0.7958, 0.9925, 0.6815], ["In", 0.9676, 0.7333, 0.7204], ["N", 0.5145, 0.536, 0.6366], ["O", 0.615, 0.6906, 0.7787], ["O", 0.9452, 0.2725, 0.9121], ["N", 0.9971, 0.9892, 0.635], ["O", 0.5927, 0.3102, 0.7323], ["O", 0.3471, 0.6612, 0.9617], ["O", 0.8171, 0.6818, 0.8092], ["O", 0.1904, 0.325, 0.9656], ["O", 0.8071, 0.034, 0.8746], ["O", 0.4636, 0.9906, 0.6306], ["O", 0.544, 0.5656, 0.8299], ["Si", 0.01, 0.826, 0.6496], ["O", 0.9954, 0.3274, 0.6812], ["Si", 0.4326, 0.7972, 0.701], ["O", 0.8453, 0.4721, 0.8297], ["Si", 0.3224, 0.834, 0.6441], ["N", 0.6103, 0.1836, 0.838], ["O", 0.3532, 0.4843, 0.8717], ["O", 0.4913, 0.1642, 0.7827], ["O", 0.6343, 0.0217, 0.7918], ["N", 0.4767, 0.5008, 0.9621], ["Si", 0.3037, 0.6313, 0.7514], ["In", 0.9705, 0.3848, 0.7211], ["In", 0.5363, 0.1852, 0.6619], ["O", 0.6496, 0.4967, 0.9182], ["O", 0.5743, 0.9262, 0.7167], ["O", 0.3549, 0.852, 0.6779], ["N", 0.0594, 0.8721, 0.6853], ["O", 0.5168, 0.2071, 0.9103], ["N", 0.3742, 0.9504, 0.8218], ["N", 0.1429, 0.4641, 0.757], ["Si", 0.8396, 0.547, 0.8], ["O", 0.4873, 0.3512, 0.8681], ["N", 0.8307, 0.1495, 0.6321], ["Si", 0.1576, 0.1595, 0.6453], ["O", 0.151, 0.8353, 0.9659], ["Si", 0.7701, 0.326, 0.8486], ["Si", 0.6984, 0.4629, 0.716], ["Si", 0.929, 0.2041, 0.8804], ["O", 0.3628, 0.0957, 0.6887], ["O", 0.1522, 0.5019, 0.8156], ["O", 0.7103, 0.8534, 0.8246], ["O", 0.0415, 0.4869, 0.6319]]}, "definitions": "The barrier for holes is the channel's valence edge less the insulator's, and that for electrons is the insulator's conduction edge less the channel's. By our own rule, the glass's valence edge passes over one filled level for every 20 anions, which in oxides usually puts it 0.2 to 0.7 eV under the highest, and with nitrogen can put it further. Its conduction edge passes over up to as many empty levels that are spread over fewer than ten atoms.", "run_times": ["r²SCAN and HSE06 on the channel's crystal (8 atoms): 8 s on 16 vCPUs (Intel Xeon).", "melt, quench and vibrations of the glass with PET-MAD, 6 runs (122 atoms): 2,942 to 3,242 s each on 4 vCPUs (AMD EPYC).", "r²SCAN relaxation of the glass in the DFT code, 5 runs (122 atoms): 268 to 362 s each on 16 vCPUs (Intel Xeon).", "levels of the glass in the DFT code, once with HSE06 and twice with dielectric-dependent PBE0, 5 runs (122 atoms): 294 to 440 s each on 16 vCPUs (Intel Xeon).", "r²SCAN relaxation of the glass in the DFT code, with no result: 646 s on 16 vCPUs (Intel Xeon).", "melt and quench of the insulator on the channel with PET-MAD, 10 runs (295 atoms): 784 to 2,052 s each on 16 vCPUs (AMD EPYC, Intel Xeon).", "r²SCAN relaxation of the stack in the DFT code, 10 runs (391 atoms): 206 to 407 s each on 16 vCPUs (Intel Xeon)."]}